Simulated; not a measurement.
{"film": "amorphous InGaZnO₄ (cooled at 270 K/ps)", "defect": "one added H", "method": "Plane-wave PAW DFT in VASP 6.6.1, with the potentials In_d, Ga_d_GW, Zn, O and H, at 450 eV, in a periodic amorphous cell of about 72 metal atoms, made self-consistent at the one k-point (¼, ¼, ¼). Each run begins with a rough one in PBEsol, which in a charged cell gives a BRMIX warning, as it starts from neutral atoms. Every run is a single point at a structure that r²SCAN relaxed in our DFT code, in a cell that a learned potential had quenched. A defect's structure is a minimum from a search about one site. It needn't be the lowest there, nor its charge the stable one. The cell has one defect for about 100 O, and a uniform background cancels any charge. Its O are matched to the perfect film's by the least movement, which also names any vacant site, and a distance from the defect is from the nearest of that site and its H. r²SCAN and LAK are meta-GGAs, and HSE06 is a screened hybrid. A quadrupole coupling, as NMR sees it, is C_Q = eQV_zz/h, where V_zz is the largest principal value in size of the electric field gradient at the nucleus, with the atoms at rest and no spin. η is that tensor's asymmetry, from 0 to 1, and near 1 the sign of C_Q means little. Q is 2.85783 for ²H, −25.58 for ¹⁷O, 772 for ¹¹⁵In, 107 for ⁷¹Ga and 122 for ⁶⁷Zn, in mb (Pyykkö, Mol. Phys. 116, 1328, 2018), the last good to 8%. The cores are frozen, so their polarisation is left out. The atoms described are any H, any hydroxyl's O, the nearest metal to any H on metal and, where electrons are trapped, the nearby metal or pair of metals whose spheres gain most s electrons in r²SCAN. Beside an H, those must also match the metals that hold the electrons in our DFT code. If that leaves no O or no metal, the most changed one is added, which is that within 4 Å whose 1s level the defect moves most, up or down. In, Ga and Zn count as bonded to O within 2.65, 2.35 and 2.5 Å, and to H within 2.45, 2.2 and 2.25, and H to O within 1.3.", "film's_making": "The film is modelled by 8 cubic, periodic and stoichiometric cells of 168 atoms, with no surface and no hydrogen of their own. A learned potential cooled each from a melt, at 270 K/ps from 1,900 to 700 K, at no pressure. r²SCAN relaxed the cells to zero pressure, though a cube keeps a shear stress of about 1 GPa, and aged them: it put a vacancy (neutral, and +2) or a proton at each O, or a hydride beside each metal atom, relaxed, undid that and relaxed again, and kept any form that was over 0.04 eV lower with no O–O or metal–metal bond. A wider search can still find lower ones. A sputtered or ALD film isn't made so, and its structure may differ.", "known_errors": "Against PySCF's r²SCAN with all electrons in 11 small molecules, the gradients at In, Ga and Zn were on average 10 to 12% too small with the usual potentials, and 2 to 4% with semicore ones, which free the next s and p shells. With either they were about 4% too small at O, and 3% too large at H. In four cells of amorphous InGaZnO₄, semicore potentials raised In's by 10%, Ga's by 9% and Zn's by 4%. No value here is corrected for that. In five defects' cells with the usual potentials, a cutoff of 600 eV or four k-points moved an element's in r²SCAN by under 1% on average. No larger cell was tried, and no second code has repeated a film.", "lab_check": "Against seven measured couplings of Zn, Ga and O in crystalline oxides and hydroxides, r²SCAN's median miss was 20%, which misses our bar of 15%, LAK's 20% and HSE06's 18%. r²SCAN's were 20 to 26% too small at three Ga, 43% at the one Zn, and up to 17% too large at three O. With semicore potentials, which we tried afterwards, its median miss was 18%. We found none at In or H, or in a film.", "series": "Quadrupole couplings: added H atoms in amorphous InGaZnO₄ (cooled at 270 K/ps)", "cell": {"name": "cell 3, site 167", "atoms_with_no_defect": "In24 Ga24 Zn24 O96", "side_Å": 13.01, "film's_density_g/cm³": 5.75}, "charge": "−1", "hydrogen_is": "a hydroxyl", "atoms_within_4_Å_of_the_defect_or_described_below,_by_their_numbers_in_this_cell,_xyz_in_Å": "H 168: 0.00 0.00 0.00; O 155: 0.25 0.86 -0.49; O 136: -0.38 -1.20 0.90; Zn 69: -1.04 -2.32 -0.52; In 20: -1.50 2.18 0.23; In 5: 2.57 0.24 -0.64; O 128: -1.59 -1.06 -1.86; In 10: -0.50 0.88 -2.47; O 167: -0.66 1.72 2.20; In 7: -1.38 -0.21 2.57; O 97: 1.99 -2.16 -0.04; Ga 41: 0.96 -2.14 1.79; O 77: 2.56 0.94 1.51; O 139: -2.91 0.53 1.01; O 85: -2.43 1.49 -1.56; Zn 65: 1.16 2.21 2.19; In 8: -3.41 -0.36 -0.87; O 157: 0.36 -1.09 3.42; O 162: -0.13 3.78 -0.01; O 78: -3.14 -2.39 -0.05; O 88: 1.23 1.88 -3.28", "about_this_form": ["In r²SCAN this form's highest filled level lies over the conduction edge or within 0.3 eV of it, so in a larger cell the band may take its electrons.", "Its H is bonded as at charge +1, and metals nearby trap the two further electrons. Except in Ga-rich films with no In, such forms nearly always lie over their site's form at +1 in HSE06, even with the Fermi level at the conduction edge."], "nuclei": [{"nucleus": "²H of atom 168", "is": "a hydroxyl's H", "neighbours_(and_how_many_O_each_metal_has)": "nearest O at 1.022 and 1.55 Å; its O has In at 2.12 Å (6 O), In at 2.30 Å (6 O), In at 2.41 Å (4 O)", "C_Q_MHz": {"r²SCAN": 0.147, "LAK": 0.143, "HSE06": 0.147}, "η": {"r²SCAN": 0.06, "LAK": 0.06, "HSE06": 0.05}}, {"nucleus": "¹⁷O of atom 155", "is": "a hydroxyl's O", "neighbours_(and_how_many_O_each_metal_has)": "In at 2.12 Å (6 O), In at 2.30 Å (6 O), In at 2.41 Å (4 O); H at 1.022 Å", "from_the_defect_Å": 1.02, "in_the_perfect_film": "In at 2.00 Å (5 O), In at 2.02 Å (6 O), In at 2.10 Å (6 O)", "moved_from_there_Å": 0.45, "in_the_perfect_film_in_r²SCAN": {"C_Q_MHz": 6.13, "η": 0.45}, "C_Q_MHz": {"r²SCAN": -3.49, "LAK": -3.75, "HSE06": -3.56}, "η": {"r²SCAN": 0.49, "LAK": 0.41, "HSE06": 0.45}}, {"nucleus": "¹¹⁵In of atom 5", "is": "a metal with a share of the trapped electrons", "neighbours": "O at 2.26, 2.41, 2.52 and 2.54 Å; nearest metal In at 3.18 Å", "from_the_defect_Å": 2.66, "in_the_perfect_film": "O at 2.00, 2.04, 2.07, 2.30 and 2.35 Å; nearest metal In at 3.30 Å", "moved_from_there_Å": 1.03, "s_electrons_gained_in_r²SCAN": 0.35, "in_the_perfect_film_in_r²SCAN": {"C_Q_MHz": 292, "η": 0.98}, "C_Q_MHz": {"r²SCAN": -198, "LAK": -203, "HSE06": -205}, "η": {"r²SCAN": 0.43, "LAK": 0.38, "HSE06": 0.41}}], "other_atoms_within_4_Å": {"columns": "the atom (and its neighbours), its distance from the defect in Å, C_Q in MHz in the perfect film in r²SCAN, the same here in r²SCAN, LAK and HSE06, and η here in r²SCAN", "rows": ["O 136 (InGaZn, was In2GaZn) 1.55 -1.89 2.92 2.72 3.05 0.25", "Zn 69 (4 O) 2.60 28.6 28.9 29.6 29.6 0.38", "In 20 (6 O) 2.65 154 -154 -152 -162 0.74", "O 128 (In2Zn2) 2.66 0.88 -0.95 -0.90 -1.05 0.63", "In 10 (6 O) 2.67 288 272 268 287 0.27", "O 167 (In2Zn2) 2.87 -1.80 -1.73 -1.62 -1.83 0.38", "In 7 (6 O) 2.92 357 277 272 290 0.92", "O 97 (InGa2Zn, was InGaZn) 2.94 5.62 -2.36 -2.33 2.53 0.84", "Ga 41 (5 O, was 4 O) 2.95 14.1 -15.9 -16.0 -16.5 0.95", "O 77 (In3Zn) 3.12 -2.55 -2.36 -2.18 -2.56 0.68", "O 139 (In3Ga) 3.12 2.68 2.91 2.74 3.02 0.82", "O 85 (In4) 3.25 -3.55 -3.49 -3.29 -3.63 0.97", "Zn 65 (4 O) 3.32 -21.8 -22.5 -22.8 -23.3 0.38", "In 8 (6 O) 3.54 -83 -97 -96 -102 0.34", "O 157 (In2Ga2, was InGa2) 3.60 3.87 3.20 3.02 3.34 0.74", "O 162 (In2Ga) 3.79 4.54 4.55 4.20 4.81 0.28", "O 78 (InGaZn2) 3.94 -2.05 -2.66 -2.57 -2.76 0.69", "O 88 (InGaZn) 3.97 -4.37 -4.98 -4.71 -5.23 0.80"]}, "run_times": ["r²SCAN ground state, with core levels and field gradients, in VASP, 2 runs (168 to 169 atoms): 626 to 627 s each on 16 vCPUs (AMD EPYC).", "LAK ground state, with core levels and field gradients, in VASP (169 atoms): 739 s on 16 vCPUs (AMD EPYC).", "HSE06 ground state, with core levels and field gradients, in VASP (169 atoms): 3,526 s on 16 vCPUs (AMD EPYC)."]}